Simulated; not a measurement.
{"formula": "C3H4LiN7O", "space_group": "P-1", "property": "lattice thermal conductivity", "of": {"temperature_K": 600}, "method": {"name": "the phonons' Boltzmann equation with three-phonon, four-phonon and isotope scattering, and wave-like tunnelling between branches, on forces from r²SCAN+rVV10", "program": "The DFT code, phono3py 4.13 and FourPhonon 1.3, with our own scripts for the force constants", "known_error": "In our tests near 300 K, some in PBEsol, crystals that were too anharmonic for this method or had imaginary modes came out at 0.3 to 4 times the measured value."}, "notes": ["An element's sites are numbered in the order in which the structure lists them.", "Wavevectors q are in the reciprocal axes of the conventional cell.", "The remaining notes are on the crystal's structure and ground state.", "The gap in r²SCAN+rVV10 is typically 20 to 30% too narrow, by our tests."], "caution": "Some of these results are doubtful; see the notes after them.", "values": {"conductivity_W_per_m_K": null}, "structure": {"cell": {"a": 3.385, "b": 9.813, "c": 10.438, "alpha": 115.7, "beta": 89.79, "gamma": 99.26}, "sites": [["Li", "2i", 0.0112, 0.3208, 0.0007], ["C", "2i", 0.0815, 0.7614, 0.3146], ["C", "2i", 0.2056, 0.5496, 0.3126], ["C", "2i", 0.2854, 0.7755, 0.5478], ["O", "2i", 0.4545, 0.2152, 0.0009], ["N", "2i", 0.0266, 0.6554, 0.1828], ["N", "2i", 0.1058, 0.5213, 0.1815], ["N", "2i", 0.1945, 0.6998, 0.4006], ["N", "2i", 0.2611, 0.9222, 0.6256], ["N", "2i", 0.37, 0.9456, 0.7574], ["N", "2i", 0.4025, 0.707, 0.6227], ["N", "2i", 0.4531, 0.8191, 0.7557], ["H", "2i", 0.0414, 0.8796, 0.3529], ["H", "2i", 0.29, 0.4699, 0.3493], ["H", "2i", 0.4156, 0.114, 0.9153], ["H", "2i", 0.4645, 0.1954, 0.0865]], "relaxed_in": "r²SCAN+rVV10", "starting_structure": "a measured one from the Crystallography Open Database"}, "ground_state": {"method": "r²SCAN+rVV10", "program": "dft", "energy_above_hull_meV_per_atom": 234, "magnetic_order": "none"}, "notes_on_the_results": {"notes": ["The conductivity isn't settled, since the calculation gives its phonons a mean width of 12.7% of their frequencies, which is too wide for the method, whose limit is 8%. That width may be the method's error, since the crystal has stiff bonds, with phonons up to 3254 cm⁻¹, and where such bonds swing, as in a molecular ion, this method can overstate four-phonon scattering. Without four-phonon scattering, whose calculated rates are unsure once they are so high, the mean width would be 2.1%. The fitted force constants give no imaginary phonon.", "Much of the heat would pass by tunnelling between modes, which this method overestimates in a crystal of weakly bound layers, chains or molecules. The solution itself came to 1.88 W/(m K), as a mean over directions. That and the figures below may be far off, and count as no values. In our tests, crystals that were too anharmonic mostly came out at 0.4 to 0.9 times their measured conductivities, but CuI at 4 times. The force constants were fitted to the forces in 142 randomly displaced supercells, with Born charges found by perturbation theory with r²SCAN.", "By direction, the solution came to 1.21 W/(m K) along a, 1.52 along b and 2.54 along c, and its principal values are 0.80, 1.72 and 3.13. The lowest lies 33° from the normal to b and c. The lowest isn't settled, since much of it is tunnelling between modes, which this method overestimates across weakly bound layers or chains. The middle principal value, 1.72, may be too high, since 50% of it is tunnelling between modes, which this method overestimates across weakly bound chains or molecules.", "The heat capacity is 2.91 MJ/(m³ K). In displacements as large as classical thermal motion's, the cubic forces are 15% of the harmonic ones. The strongest bonds set that figure, which says little of a loosely held atom. Over all the modes, most of which carry little heat, the phonons' widths are on average 12.7% of their frequencies, and would be 2.1% without four-phonon scattering. Four-phonon collisions make 34% of the scattering of those that carry the heat.", "Half of the heat is carried by phonons below 50 cm⁻¹, and nine tenths below 116, in a spectrum that reaches 3254 and whose widest gap runs from 1688 to 3081. Half is carried by free paths of over 8.7 nm, in modes that hold 0.60% of the heat capacity. Half is carried by phonons that are faster than 3.4 km/s, and half by those that live longer than 2.5 ps. These medians follow whichever modes still carry the heat, so more scattering can raise them.", "By frequency, in steps of 20 cm⁻¹ from zero, the shares of the heat are 16, 21, 25, 16, 7, 6, 2, 1, 1 and 1%, with 5% above 200. By branch, counted from the lowest at each wavevector, the first 6 carry 45, 20, 11, 3, 4 and 2%, and the other 90 together 16%.", "These are the 8 modes with the largest shares of the heat on this mesh of 165 wavevectors, each with its number of equivalent wavevectors, its frequency, speed and lifetime, and their joint share: branch 1 at q = (1/11, 0, 0), ×2, 17 cm⁻¹, 7.0 km/s, 11 ps, 15.0%; branch 1 at q = (2/11, 0, 0), ×2, 34 cm⁻¹, 6.5 km/s, 4.8 ps, 4.0%; branch 3 at q = (0, 1/5, 0), ×2, 49 cm⁻¹, 7.0 km/s, 2.6 ps, 2.6%; branch 2 at q = (1/11, 0, 0), ×2, 20 cm⁻¹, 3.7 km/s, 7.1 ps, 2.6%; branch 3 at q = (1/11, −1/5, 0), ×2, 52 cm⁻¹, 4.8 km/s, 3.3 ps, 1.9%; branch 2 at q = (2/11, 1/5, −1/3), ×2, 57 cm⁻¹, 5.8 km/s, 2.6 ps, 1.6%; branch 2 at q = (0, 1/5, 0), ×2, 27 cm⁻¹, 3.6 km/s, 5.4 ps, 1.5%; branch 3 at q = (1/11, 0, 0), ×2, 39 cm⁻¹, 4.2 km/s, 2.9 ps, 1.4%. The modes nearest Γ also stand for the longer waves that the mesh misses, so their shares, and those of the lowest frequencies, depend on the mesh. The four-phonon rates are sampled at random, so the lifetime and share of a mode that is scattered mostly that way can be far off.", "It would be 64% higher without four-phonon scattering, the same with one isotope of each element, and 1% lower by relaxation times, which treat every collision as resisting the flow. Tunnelling between modes gives 42% of it, or 0.80 W/(m K), which is left out of the shares of the heat above. Our own correction for the longest sound waves, which phono3py's mesh samples poorly, gives 9% of the conductivity. In grains of 100 nm, whose walls scatter every phonon, it is 1.72 W/(m K), or 91% as much. That includes 0.80 W/(m K) of tunnelling, which was calculated again with the walls' scattering added to the modes' widths. Of the heat in those grains, tunnelling aside, half is carried below 55 cm⁻¹ and nine tenths below 126, and the lowest three branches carry 72%. Tunnelling isn't calculated again for the mean values without four-phonon scattering and with one isotope of each element, but is held at 0.80 W/(m K).", "By the fitted force constants, the lowest optical mode at Γ is 59 cm⁻¹, moving the atoms mostly along a, with 58% of its kinetic energy on N (13% on N5 and 11% on N7) and 26% on O; and the lowest mode of the waves that double the cell, at q = (0, 0, 1/2), is 20 cm⁻¹, moving the atoms mostly along a, with 52% of its kinetic energy on N (15% on N2 and 14% on N1), 26% on O and 11% on Li. Under 40 cm⁻¹ the fit can be off by tens of cm⁻¹, and can hide a weak instability. A mode can be low because its atoms are heavy, so these shares needn't show which atom is held most loosely.", "At 600 K its phonons are strongly damped. Heat then also shifts their frequencies, which is left out, and can change the value by a third or more. The widths and the four-phonon share may be too high, and the conductivity too low, since the crystal has stiff bonds, with phonons up to 3254 cm⁻¹, and where such bonds swing, as in a molecular ion, this method can overstate four-phonon scattering. Hydrogen's zero-point motion is large, and its effect on the force constants is left out. In our test, r²SCAN gave LiH 1.5 times its measured conductivity, and NaH 3 times a pressed pellet's.", "In its harmonic spectrum, by frozen waves, a mode at Γ or on the zone's boundary is too soft, beside the calculation's noise, to be sure of its frequency or that it's real."]}, "run_times": {"this_property": ["Drawing of randomly displaced supercells: 8 s on 4 vCPUs (AMD EPYC).", "r²SCAN+rVV10 single point, 146 runs: from 4 s (96 atoms, 4 k-points) to 22 s (160 atoms, 2×2×2 k-mesh) on 16 vCPUs, summing to 24 min.", "r²SCAN DFPT permittivity and Born charges with their ground state (32 atoms, 40 k-points, further k-points of its own for the field's response): 17 s on 16 vCPUs (AMD EPYC).", "phono3py and FourPhonon, phonon Boltzmann transport with three-phonon scattering and randomly sampled four-phonon processes, after a fit of force constants to given forces (32 atoms, 165 three-phonon q-points): 35 min on 32 vCPUs (AMD EPYC).", "Together these used 25 vCPU-hours."]}}